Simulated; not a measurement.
{"formula": "Rb2Am3O6", "space_group": "C2/m", "property": "relaxed structure and formation energy", "method": {"name": "r²SCAN", "program": "dft", "known_error": "On compounds of Pa to Cm in our tests, with or without rVV10, it missed over 50 measured formation enthalpies by 0.07 to 0.08 eV per atom and 147 volumes by 2.2% on average."}, "notes": ["DFT took every step of the relaxation. No distortion of lower symmetry was looked for, except any that an order of spins or orbitals brings, so the crystal may be unstable against one.", "The values with spin–orbit coupling rest on a further run, with no atom moved and the spins started along c. All the others leave it out. With Pa to Cm we haven't tested the coupling's effect on the formation energy against measurement, and it can differ much between functionals and between programs.", "The hull is built from a list of measured and predicted phases of these elements, in the same method. Most of those were relaxed by a learned potential and then loosely by DFT, which in a few left the potential's cell as it was.", "In our tests the cohesive energies of Th to Cm missed by up to 1 eV per atom.", "The density takes Am's mass number as 243.", "The states at the Fermi level are averaged over about 0.1 eV.", "A label such as Am1 counts that element's sites, in the structure's order.", "The formation energy is relative to bcc Rb, distorted double hcp Am (antiferromagnetic in r²SCAN, unlike the real metal) and O₂ molecules.", "Our list of phases has no other structure of this formula, so none was compared.", "Nearly all the compounds of Am from which the hull is built are copies of like elements' compounds, so a missing competing phase is likelier than usual.", "A partly filled 5f shell has several states in r²SCAN, and a calculation can end in one that is up to 0.1 eV per atom above the lowest, with another gap and another ranking of the magnetic orders. In our tests against measurement, r²SCAN bound trivalent americium too weakly, by about 0.8 eV for each Am atom, and tetravalent by 0.4. So it can make americium divalent where it really isn't.", "The moments on americium are the spins alone, without the orbital moment, which opposes the spin and is usually as large or larger. The real moments on americium, and their order, may be quite different, or they may vanish.", "Americium has no stable isotope, so this crystal is radioactive.", "r²SCAN can give a metal moments that are too large, or that the real one lacks, and can choose the wrong order."], "caution": "Some of these results are doubtful; see the notes after them.", "values": {"formation_energy_eV_per_atom": -2.704, "energy_above_hull_meV_per_atom": 1, "cohesive_energy_eV_per_atom": 5.01, "band_gap_eV": 0.0, "states_at_fermi_level_per_eV_per_atom": 0.34, "unenhanced_sommerfeld_coefficient_mJ_per_K2_per_mol_of_atoms": 0.81, "density_g_per_cm3": 7.61, "volume_Å3_per_atom": 19.75, "magnetic_order": "ferromagnetic", "kind_of_order_is_decided_in_this_method": false, "net_moment_μB_per_formula_unit": 17.0, "formation_energy_with_spin_orbit_eV_per_atom": -2.778, "band_gap_with_spin_orbit_eV": 0.0, "states_at_fermi_level_with_spin_orbit_per_eV_per_atom": 0.26, "dimensions_of_bonding": 3, "is_polar": false, "nearest_neighbours_Å": {"Am–O": 2.28, "Rb–O": 3.0}, "neighbours": {"Rb": "6 O (4 at 3.00 and 2 at 3.01 Å)", "Am1": "6 O (2 at 2.28 and 4 at 2.35 Å) [AmO₆ octahedron, angles 78 to 102°]", "Am2": "6 O (2 at 2.30 and 4 at 2.34 Å) [AmO₆ octahedron, angles 79 to 103°]", "O1": "3 Am (1 at 2.28 and 2 at 2.34 Å) and 2 Rb at 3.01 Å", "O2": "3 Am (1 at 2.30, 1 at 2.34 and 1 at 2.35 Å) and 2 Rb at 3.00 Å"}, "shortest_distances_of_other_pairs_Å": {"Am–Am": 3.54, "Rb–Rb": 3.57, "Rb–Am": 3.87}, "lowest_mixture_of_other_formulas": [{"formula": "RbAmO2", "space_group": "R-3m", "share_of_atoms": 0.519, "formation_energy_eV_per_atom": -2.542, "structure_is_by_analogy": true}, {"formula": "Am9O16", "space_group": "P-1", "share_of_atoms": 0.325, "formation_energy_eV_per_atom": -3.191, "structure_is_by_analogy": true}, {"formula": "Rb2AmO3", "space_group": "C2/m", "share_of_atoms": 0.156, "formation_energy_eV_per_atom": -2.236, "structure_is_by_analogy": true}], "energy_above_that_mixture_meV_per_atom": 1}, "structure": {"cell": {"a": 6.184, "b": 10.718, "c": 6.869, "beta": 107.34}, "sites": [["Rb", "4g", 0, 0.1671, 0], ["Am", "2c", 0, 0, 0.5], ["Am", "4h", 0, 0.3346, 0.5], ["O", "4i", 0.2709, 0, 0.3363], ["O", "8j", 0.2173, 0.1702, 0.664]], "relaxed_in": "r²SCAN", "before_relaxation": {"source": "a guess, made by putting other elements into another crystal's structure, with its cell estimated from like compounds, by learned potentials and a fit to DFT's volumes", "left_out_as_compressed": true, "compared_with": "the relaxed cell, which is over 3% larger"}}, "notes_on_the_results": {"notes": ["Through its 6 O, each Am shares edges with 6 Am. That count leaves out Rb.", "The relaxed crystal is itself among the listed phases, one built by analogy with a form of Rb₂Pu₃O₆.", "The magnetic order is undecided, since the lowest states are too close to rank with confidence.", "r²SCAN puts the filled 5f levels of americium too high and the empty ones too low, which can close a gap, and then makes its magnetic order unreliable. Such salts are usually insulators, so the real crystal may well have a gap."]}, "run_times": {"relaxation_and_ground_state": ["r²SCAN single point, 7 runs (11 atoms, spin-polarised): from 30 s (100 k-points, light settings) to 59 s (96 k-points, light settings) on 4 vCPUs, summing to 5.0 min.", "r²SCAN single point, 16 runs (spin-polarised): from 14 s (22 atoms, 50 k-points, light settings) to 2.2 min (11 atoms, 8×8×8 k-mesh) on 16 vCPUs, summing to 14 min.", "r²SCAN relaxation, 4 runs (spin-polarised): from 3.6 min (11 atoms, 8×8×8 k-mesh, 5 steps) to 4.3 min (11 atoms, 448 k-points, 5 steps) on 16 vCPUs (Intel Xeon), summing to 16 min.", "r²SCAN single point with band energies, 2 runs (11 atoms, 8×8×8 k-mesh, spin-polarised): 68 s (bands at 18 k-points) and 2.7 min (bands at 306 k-points) on 16 vCPUs (Intel Xeon).", "r²SCAN single point with density of states (11 atoms, 100 k-points, 800-point k-mesh for the density of states, spin-polarised): 26 s on 16 vCPUs (AMD EPYC).", "r²SCAN+SOC single point with density of states (11 atoms, 100 k-points, 800-point k-mesh for the density of states): 2.8 min on 16 vCPUs (AMD EPYC).", "Together these used 10 vCPU-hours."]}}